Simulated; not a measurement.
{"reaction": "[VOF₂(H₂O)₃] + F⁻ ⇌ [VOF₃(H₂O)]⁻ + 2 H₂O", "what": "Binding of F⁻, to give V(IV) with 3 × fluoride, at a net charge of −1", "ligand": {"name": "fluoride", "as_a_neutral_molecule": "HF", "SMILES_without_its_movable_protons,_and_with_its_donors_numbered": "[F-:1]"}, "about": "An equilibrium in water at 25 °C and infinite dilution, of the sort that decides what wet etches, cleans and polishes dissolve and keep in solution. A complex here has one central atom, and is given in its lowest form found, with whatever number of bound waters that has. Ions and ligands are crossed to fill series, so many of these species would really precipitate, polymerise or react further, or form too slowly to be seen, and none of that is considered.", "series": ["Binding of F⁻, to give M(IV) with 3 × fluoride, at a net charge of −1", "Binding of L, with a charge of −1, to give V(IV) with 3 × L, at a net charge of −1", "Binding of F⁻, to give V(IV) with n × fluoride, at a net charge of +2 − n"], "method": {"solvent": "There are two models of the water, both inside a continuum. The fuller one gives each solute 12 explicit outer waters, beyond any that are bound to its centre. The other has no outer waters. The continuum has no hydrogen bonds, and hydrates small or highly charged ions too weakly, so without outer waters a reaction that neutralises charge is often too favourable by many powers of ten.", "structures": "The learned potential OrbMol-v2, with a cheap continuum and corrections from DFT, searched the number of bound waters, the donors, the protons' places, the shape and the conformation. The lowest forms were then relaxed in B3LYP-D4 by PySCF, in C-PCM water with SMD's radii, with def2-SVP on H to F, def2-TZVP on heavier atoms (less the main groups' f functions), and diffuse functions on N, chalcogens and halogens. They were ranked by their free energy in ωB97M-V, the main method, less 8 kJ/mol for each bound water, which is our estimate of its gain from outer waters. The lowest was given outer waters, as were any close second and any likely form with one or two more bound waters, which may last only among outer ones. The lowest of those was then taken, by that method and the potential's vibrations, or by DFT's own where those were in doubt. It's used in every method. The model with no outer waters uses the form from which that cluster was begun, which needn't be its own lowest. Except under its clusters, a species is described below as it is with no outer waters.", "outer_waters": "The learned potential searched about 250 arrangements of the outer waters on that form, and B3LYP-D4 relaxed the whole of the likeliest cluster in which the solute keeps its protons and ligands. Its vibrations are from one-sided differences of DFT's forces, less the potential's estimate of their anharmonic error. A solute X has the chemical potential of X(H₂O)₁₂, less that of (H₂O)₁₂ at a twelfth of the liquid's concentration. One minimum so stands for the liquid's many arrangements. Bound waters may come off as it relaxes, which leaves more than 12 outer ones, and those further ones are subtracted at water's own chemical potential. The solute's conformation isn't searched again among the waters, so it may keep an inner hydrogen bond that they would really open. A free ligand, or an ion with only water's ligands, usually has the mean of two or three independent searches. Any CCSD(T) value with outer waters is ωB97M-V's, plus what CCSD(T) changes in the reaction without them, in which each proton is for this counted as H₃O⁺ less H₂O. There is none if a species has another form among the waters.", "free_energies": "All methods share the terms for nuclear motion: a rigid rotor with B3LYP-D4's unscaled harmonic vibrations, from differences of its forces, with Grimme's free-rotor entropy for modes under about 100 cm⁻¹. Small imaginary wavenumbers, which waters' nearly free turns often give, count as real. The terms include the spin's multiplicity and the symmetry number, which for a complex and its clusters is that of its donors on the nearest ideal polyhedron, halved if it's chiral and its ligand isn't. A linear complex has the whole molecule's, if that is larger. Other forms, conformers and orbital degeneracy aren't counted. Solutes are at 1 mol/L, and water is the pure liquid.", "stand_ins": "So it searched again, with a closed-shell element standing in for the centre, for the forms and outer waters of [VOF₃(H₂O)]⁻. DFT relaxed both results with the real element, and the second was taken if it was clearly lower or a new form.", "energies": "Final energies are single points by PySCF, in the def2-TZVPD basis with density fitting, in SMD's continuum of water at 25 °C, with SMD18's radii for Br and I and at least 2 Å for each metal. Elements past Kr have def2's scalar-relativistic core potentials, and there is no other relativity, no spin–orbit coupling and no counterpoise correction. The second continuum is C-PCM, with 1.2 times the van der Waals radii (1.32 Å for H, and at least 2.4 Å for metals) and no surface tensions. The values in a vacuum are on the same structures. There most ions with two or more negative charges don't bind their last electrons, which only the basis holds in. Open shells are unrestricted. Several fillings of the centre's open shell were tried where its levels lie close.", "water": "With outer waters, a water molecule's chemical potential is the step from (H₂O)₁₂ to (H₂O)₁₃, by the means of about 16 searches of each. Without them, it's that of one molecule in the continuum, at 55.34 mol/L.", "properties": "Charges, spins and Wiberg's bond orders are of ωB97M-V's orbitals in SMD, in intrinsic atomic orbitals that are built on the free atoms' Hartree–Fock orbitals. The frontier levels are that calculation's too, where the lowest empty one is often a diffuse state, and the dipole is about the centre of mass.", "tests": "Of 464 species that were searched again with twice the starts, 13 came out over 14 kJ/mol lower with outer waters, which is 2.5 powers of ten in a constant, and 13 as much higher. The largest fall was 25 kJ/mol. Of 925 searches of outer waters on ions that had several, 1 ended over 25 kJ/mol above their middle one, or the lower of two. Such a stray is left out, but wouldn't be noticed in a complex with a ligand, which nearly always has only one. In 189 reactions with no outer waters, ωB97M-V/def2-QZVPPD was 2.9 kJ/mol from the main method on average (4.2% of their free energies' mean size). In 189 reactions with no outer waters, ωB97M-V by Psi4 was 0.9 kJ/mol from the main method on average (1.3% of their free energies' mean size).", "runs": "The runs below include those on rival forms, whose warnings needn't apply to the forms that are used."}, "results": [{"model": "with 12 outer waters", "equation": "[VOF₂(H₂O)₃] + F⁻ ⇌ [VOF₃(H₂O)]⁻ + 2 H₂O", "known_error": "Against 553 binding constants that were measured, or follow from measured constants, ωB97M-V's values with 12 outer waters were 2.5 powers of ten off on average (50% of their mean size), with a mean error of +1.8. The other methods' average misses were: PBE0-D3(BJ) 3.3, r²SCAN-D4 2.9, CCSD(T) 2.5 (on 131). Between like-charged cases that differ only in the ion or the ligand, the 2741 changes were off by 67% of their measured mean size, and 92% of the 1754 of a power of ten or more had the right sign. Within one oxidation state, the 2708 changes were off by 67% of their measured mean size, and 92% of the 1736 of a power of ten or more had the right sign. The check of ωB97M-V, whose marks were 2 powers of ten, 50% and 85%, was missed. For the 270 with a ligand that we class, like this one, as binding by one donor, the mean error was +0.3, with a standard deviation of 1.9. For the 16 with this case's charges, the mean error was −0.1, with a standard deviation of 2.0. For the 6 with this ion, the mean error was +0.5, with a standard deviation of 1.4. For the 44 with this ligand, the mean error was +0.1, with a standard deviation of 1.5.", "scatter": "Independent searches of one solute's outer waters scatter by about 6 kJ/mol, which here is a standard deviation of about 1.5 in the value.", "log₁₀ K of binding": {"ωB97M-V": 1.1, "PBE0-D3(BJ)": 2.7, "r²SCAN-D4": 1.7}, "agreement": "The 3 methods agree in sign, and span 1.6, or 145% of ωB97M-V's value. They share the structures and the model of the water, whose errors aren't in that spread."}, {"model": "with no outer waters", "equation": "[VOF₂(H₂O)₃] + F⁻ ⇌ [VOF₃(H₂O)]⁻ + 2 H₂O", "known_error": "Against 553 binding constants that were measured, or follow from measured constants, ωB97M-V's values with no outer waters were 9.3 powers of ten off on average (185% of their mean size), with a mean error of +9.3. The other methods' average misses were: PBE0-D3(BJ) 10.0, r²SCAN-D4 10.1, LC-ωPBE-D3(BJ) 10.4, CCSD(T) 9.1 (on 188). Between like-charged cases that differ only in the ion or the ligand, the 2741 changes were off by 121% of their measured mean size, and 93% of the 1754 of a power of ten or more had the right sign. Within one oxidation state, the 2708 changes were off by 120% of their measured mean size, and 93% of the 1736 of a power of ten or more had the right sign. The check of ωB97M-V, whose marks were 2 powers of ten, 50% and 85%, was missed. For the 270 with a ligand that we class, like this one, as binding by one donor, the mean error was +6.9, with a standard deviation of 5.1. For the 16 with this case's charges, the mean error was +8.7, with a standard deviation of 4.2. For the 6 with this ion, the mean error was +13.8, with a standard deviation of 3.5. For the 44 with this ligand, the mean error was +14.4, with a standard deviation of 3.7.", "log₁₀ K of binding": {"ωB97M-V": 17.5, "PBE0-D3(BJ)": 18.6, "r²SCAN-D4": 18.7, "LC-ωPBE-D3(BJ)": 17.5}, "agreement": "The 4 methods agree in sign, and span 1.2, or 7% of ωB97M-V's value. They share the structures and the model of the water, whose errors aren't in that spread.", "in_another_continuum": {"ωB97M-V in C-PCM": 17.7}}], "free_energy's_parts_kJ_per_mol": {"ωB97M-V energy in a vacuum": -211.5, "ωB97M-V SMD solvation": 142.4, "B3LYP-D4 nuclear motion, with spin and symmetry": -30.7, "total with no outer waters": -99.8, "ωB97M-V change to the model with outer waters": 93.5, "total with 12 outer waters": -6.3}, "species": [{"species": "[VOF₂(H₂O)₃]", "spin": "doublet", "spins_tried": ["doublet"], "ωB97M-V_⟨S²⟩": 0.763, "coordination_number": 6, "shape": "distorted octahedral", "opposite_each_other": ["F and F", "H₂O and H₂O", "H₂O and O"], "bonds_to_the_centre": [{"donor": "F", "B3LYP-D4_lengths_Å": [1.881, 1.881], "ωB97M-V_bond_orders": [0.51, 0.51]}, {"donor": "O", "B3LYP-D4_lengths_Å": [1.595], "ωB97M-V_bond_orders": [2.02]}, {"donor": "H₂O", "B3LYP-D4_lengths_Å": [2.081, 2.082, 2.415], "ωB97M-V_bond_orders": [0.31, 0.31, 0.12]}], "ωB97M-V_charges_e": {"V": 1.48, "F, on average": -0.67, "O": -0.58, "H₂O, on average": 0.15}, "ωB97M-V_spin_on_the_centre": 1.08, "most_positive_proton": {"on": "O", "ωB97M-V_charge_e": 0.44, "B3LYP-D4_bond_length_Å": 0.972}, "ωB97M-V_levels_eV": {"highest filled": -9.583, "lowest empty": 0.583}, "ωB97M-V_dipole_D": 10.21, "ωB97M-V_SMD_solvation_energy_kJ_per_mol": -153.9, "B3LYP-D4_zero_point_energy_kJ_per_mol": 211.2, "symmetry_number": 2, "searched": {"relaxations by the learned potential": 132, "constitutions ranked by DFT": 12, "forms that DFT began to relax": 6}, "other_forms": [{"form": "[VOF₂(H₂O)₂]", "spin": "doublet", "shape": "trigonal bipyramidal", "donors": {"F": 2, "H₂O": 2, "O": 1}, "free_energy_above_it_with_no_outer_waters_kJ_per_mol": {"ωB97M-V": -7.9, "PBE0-D3(BJ)": -13.7, "r²SCAN-D4": -7.6, "LC-ωPBE-D3(BJ)": -12.7}}], "forms_compared_with_outer_waters": {"about": "Each is from its own search, and as DFT left it. Their free energies are by ωB97M-V and the learned potential's vibrations, and are unsure by about 10 kJ/mol. ", "forms": [{"form": "[VOF₂(H₂O)₃]", "spin": "doublet", "shape": "octahedral", "donors": {"F": 2, "O": 1, "H₂O": 3}, "free_energy_kJ_per_mol": 0}, {"form": "[VOF₂(H₂O)₂]", "spin": "doublet", "shape": "trigonal bipyramidal", "donors": {"F": 2, "H₂O": 2, "O": 1}, "free_energy_kJ_per_mol": 19}]}, "its_clusters_with_outer_waters": [{"hydrogen_bonds_given_to_the_outer_waters": 4, "hydrogen_bonds_taken_from_them": 5, "ωB97M-V_charge_on_them_e": 0.1, "B3LYP-D4_bonds_to_the_centre_Å": {"F": [1.907, 1.927], "O": [1.59], "H₂O": [2.021, 2.052, 2.49]}, "ωB97M-V_chemical_potential_less_that_with_no_outer_waters_kJ_per_mol": -19.5}]}, {"species": "F⁻", "spin": "singlet", "ωB97M-V_most_negative_donor's_charge_e": -1.0, "ωB97M-V_levels_eV": {"highest filled": -10.196, "lowest empty": 3.901}, "ωB97M-V_dipole_D": 0.0, "ωB97M-V_SMD_solvation_energy_kJ_per_mol": -358.7, "B3LYP-D4_zero_point_energy_kJ_per_mol": 0.0, "symmetry_number": 1, "its_clusters_with_outer_waters": [{"hydrogen_bonds_given_to_the_outer_waters": 0, "hydrogen_bonds_taken_from_them": 5, "ωB97M-V_charge_on_them_e": -0.36, "ωB97M-V_chemical_potential_less_that_with_no_outer_waters_kJ_per_mol": -73.5}, {"hydrogen_bonds_given_to_the_outer_waters": 0, "hydrogen_bonds_taken_from_them": 4, "ωB97M-V_charge_on_them_e": -0.35, "ωB97M-V_chemical_potential_less_that_with_no_outer_waters_kJ_per_mol": -68.4}, {"hydrogen_bonds_given_to_the_outer_waters": 0, "hydrogen_bonds_taken_from_them": 4, "ωB97M-V_charge_on_them_e": -0.33, "ωB97M-V_chemical_potential_less_that_with_no_outer_waters_kJ_per_mol": -70.5}]}, {"species": "[VOF₃(H₂O)]⁻", "spin": "doublet", "spins_tried": ["doublet"], "ωB97M-V_⟨S²⟩": 0.76, "coordination_number": 5, "shape": "distorted trigonal bipyramidal", "opposite_each_other": ["F and H₂O"], "bonds_to_the_centre": [{"donor": "F", "B3LYP-D4_lengths_Å": [1.872, 1.872, 1.881], "ωB97M-V_bond_orders": [0.52, 0.52, 0.52]}, {"donor": "O", "B3LYP-D4_lengths_Å": [1.604], "ωB97M-V_bond_orders": [1.91]}, {"donor": "H₂O", "B3LYP-D4_lengths_Å": [2.119], "ωB97M-V_bond_orders": [0.28]}], "ωB97M-V_charges_e": {"V": 1.51, "F, on average": -0.67, "O": -0.67, "H₂O": 0.16}, "ωB97M-V_spin_on_the_centre": 1.05, "most_positive_proton": {"on": "O", "ωB97M-V_charge_e": 0.436, "B3LYP-D4_bond_length_Å": 0.972}, "ωB97M-V_levels_eV": {"highest filled": -9.103, "lowest empty": 0.794}, "ωB97M-V_dipole_D": 9.08, "ωB97M-V_SMD_solvation_energy_kJ_per_mol": -308.6, "B3LYP-D4_zero_point_energy_kJ_per_mol": 87.5, "symmetry_number": 1, "searched": {"relaxations by the learned potential": 352, "constitutions ranked by DFT": 13, "forms that DFT began to relax": 18}, "other_forms": [{"form": "[VOF₃(H₂O)₂]⁻", "spin": "doublet", "shape": "octahedral", "donors": {"F": 3, "H₂O": 2, "O": 1}, "free_energy_above_it_with_no_outer_waters_kJ_per_mol": {"ωB97M-V": 11.8, "PBE0-D3(BJ)": 17.9, "r²SCAN-D4": 11.8, "LC-ωPBE-D3(BJ)": 16.9}}], "B3LYP-D4_harmonic_wavenumbers_cm⁻¹": "69 141 178 197 223 232 268 282 326 397 492 539 545 623 1006 1560 3740 3818", "B3LYP-D4_atoms_Å": "V 0.000 0.000 0.000; F 1.711 -0.151 -0.765; F -0.195 -1.853 -0.182; F -0.326 1.459 -1.127; O 0.286 0.445 1.514; O -2.117 -0.078 0.037; H -2.506 -0.954 -0.122; H -2.571 0.543 -0.557", "forms_compared_with_outer_waters": {"about": "Each is from its own search, and as DFT left it. Their free energies are by ωB97M-V and the learned potential's vibrations, and are unsure by about 10 kJ/mol. ", "forms": [{"form": "[VOF₃(H₂O)]⁻", "spin": "doublet", "shape": "square pyramidal", "donors": {"F": 3, "O": 1, "H₂O": 1}, "free_energy_kJ_per_mol": 0}, {"form": "[VOF₃(H₂O)₂]⁻", "spin": "doublet", "shape": "octahedral", "donors": {"F": 3, "H₂O": 2, "O": 1}, "free_energy_kJ_per_mol": 12}]}, "its_clusters_with_outer_waters": [{"hydrogen_bonds_given_to_the_outer_waters": 2, "hydrogen_bonds_taken_from_them": 6, "ωB97M-V_charge_on_them_e": -0.14, "B3LYP-D4_bonds_to_the_centre_Å": {"F": [1.873, 1.895, 1.895], "O": [1.607], "H₂O": [2.036]}, "ωB97M-V_chemical_potential_less_that_with_no_outer_waters_kJ_per_mol": -14.9}], "the_first_cluster's_B3LYP-D4_atoms_Å": "V 0.000 0.000 0.000; F 1.822 -0.360 -0.380; F -0.228 -1.854 0.129; F 0.122 1.319 -1.355; O 0.011 0.685 1.454; O -1.976 0.034 -0.489; H -2.633 -0.456 0.086; H -2.359 0.936 -0.635; O 2.342 2.179 2.218; H 2.832 2.052 1.372; H 1.534 1.645 2.089; O -3.854 0.484 3.207; H -4.709 0.889 3.416; H -3.298 1.221 2.847; O 1.423 4.665 1.384; H 1.728 3.817 1.785; H 0.493 4.775 1.683; O -2.216 2.342 2.025; H -1.409 1.797 1.906; H -2.604 2.381 1.121; O -3.057 2.526 -0.641; H -3.999 2.700 -0.788; H -2.578 3.394 -0.773; O -2.071 -3.338 1.491; H -2.792 -2.677 1.422; H -1.337 -2.890 1.022; O 3.427 1.791 -0.338; H 2.852 0.999 -0.453; H 2.976 2.495 -0.831; O 0.955 3.911 -1.229; H 1.178 4.144 -0.294; H 0.712 2.963 -1.213; O -1.296 4.919 1.960; H -1.675 5.486 2.648; H -1.657 4.011 2.118; O -1.663 4.806 -0.828; H -0.747 4.534 -1.076; H -1.590 5.009 0.131; O -1.729 1.913 -3.300; H -2.433 2.147 -2.671; H -0.998 1.658 -2.702; O -3.784 -1.163 1.069; H -3.902 -0.575 1.864; H -4.659 -1.238 0.659"}], "run_times": ["a search by a learned potential (OrbMol-v2, with a cheap continuum), with single points and forces by B3LYP-D4 in C-PCM water in PySCF, 2 runs (11 to 13 atoms): 176 to 293 s each on 8 vCPUs (AMD EPYC, Intel Xeon).", "relaxation of the likeliest forms by B3LYP-D4 in C-PCM water, in PySCF, 3 runs (11 to 13 atoms): 278 to 440 s each on 8 vCPUs (AMD EPYC, Intel Xeon).", "a search by a learned potential (OrbMol-v2, with a cheap continuum), with single points by B3LYP-D4 in C-PCM water in PySCF (3 atoms): 18 s on 8 vCPUs (AMD EPYC).", "relaxation of the likeliest forms by B3LYP-D4 in C-PCM water, in PySCF (3 atoms): 17 s on 4 vCPUs (AMD EPYC).", "vibrations by B3LYP-D4 in C-PCM water, in PySCF, 3 runs (3 to 10 atoms): 5 to 232 s each on 4 vCPUs (AMD EPYC).", "def2-TZVPD single points in PySCF, in four functionals in SMD water, and in ωB97M-V also in C-PCM and a vacuum, 14 runs (1 to 13 atoms): 8 to 446 s each on 4 vCPUs (AMD EPYC, Intel Xeon).", "vibrations by B3LYP-D4 in C-PCM water, in PySCF, 2 runs (11 to 13 atoms): 174 to 202 s each on 16 vCPUs (AMD EPYC, Intel Xeon).", "a search of outer waters by a learned potential (OrbMol-v2, with a cheap continuum), 7 runs (37 to 49 atoms): 409 to 928 s each on 32 vCPUs (AMD EPYC, Intel Xeon).", "relaxation with outer waters by B3LYP-D4 in C-PCM water, in PySCF, 9 runs (37 to 49 atoms): 219 to 1,596 s each on 16 vCPUs (AMD EPYC, Intel Xeon).", "def2-TZVPD single points in PySCF, in three functionals in SMD water, 4 runs (44 to 49 atoms): 1,107 to 1,469 s each on 16 vCPUs (AMD EPYC).", "vibrations with outer waters by B3LYP-D4 in C-PCM water, in PySCF, 8 runs (37 to 49 atoms): 590 to 2,147 s each on 32 vCPUs (AMD EPYC, Intel Xeon).", "single point by B3LYP-D4 in C-PCM water, in PySCF (1 atoms): 10 s on 4 vCPUs (AMD EPYC).", "def2-TZVPD single points in PySCF, in three functionals in SMD water, 3 runs (37 atoms): 510 to 528 s each on 8 vCPUs (AMD EPYC).", "a search by a learned potential (OrbMol-v2, with a cheap continuum and a closed-shell stand-in for the centre), with single points and forces by B3LYP-D4 in C-PCM water in PySCF (11 atoms): 143 s on 8 vCPUs (AMD EPYC).", "a search of outer waters by a learned potential (OrbMol-v2, with a cheap continuum), with a closed-shell stand-in for the centre, 2 runs (44 to 47 atoms): 927 to 1,150 s each on 32 vCPUs (AMD EPYC, Intel Xeon)."]}